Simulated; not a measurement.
{"formula": "VCrAl", "space_group": "P3m1", "property": "magnetic ordering temperature, exchange couplings and magnons", "method": {"name": "r²SCAN linear response, with a classical Monte Carlo", "program": "The DFT code and UppASD 6.0.2"}, "notes": ["The spins are turned slightly, with all the electrons free to relax, and the energy is mapped on E = −Σ J e·e over pairs of unit vectors, so a positive J favours parallel spins.", "The Curie–Weiss temperature is much rougher than an ordering temperature, and can have the wrong sign where couplings compete.", "A coupling's neighbours are the number of such pairs that an atom of its first site has, on average.", "The remaining notes are on the crystal's structure and ground state.", "r²SCAN can give a metal moments that are too large, or that the real one lacks, and can choose the wrong order."], "caution": "Some of these results are doubtful; see the notes after them.", "values": {"neel_temperature_K": 1560, "mean_field_temperature_K": 2370, "curie_weiss_temperature_K": -3540, "model_keeps_the_order": true, "magnon_bandwidth_meV": 688, "fastest_magnon_speed_km_per_s": 180, "slowest_magnon_speed_km_per_s": 150, "mean_spins_with_what_they_induce_μB": {"V": 1.58, "Cr": 2.02}, "chief_couplings": [{"pair": "V–Cr", "distance_Å": 2.54, "neighbours": 3, "spins": "opposed", "J_meV": -150.9}, {"pair": "V–Cr", "distance_Å": 3.15, "neighbours": 3, "spins": "parallel", "J_meV": -31.0}, {"pair": "V–Cr", "distance_Å": 4.09, "neighbours": 3, "spins": "parallel", "J_meV": -14.1}, {"pair": "V–V", "distance_Å": 2.63, "neighbours": 2, "spins": "opposed", "J_meV": -78.6}, {"pair": "Cr–Cr", "distance_Å": 2.63, "neighbours": 2, "spins": "opposed", "J_meV": -144.0}, {"pair": "Cr–Cr", "distance_Å": 4.99, "neighbours": 12, "spins": "opposed", "J_meV": -7.8}]}, "structure": {"cell": {"a": 4.248, "c": 2.627}, "sites": [["V", "1a", 0, 0, 0], ["Cr", "1b", "1/3", "2/3", 0.2475], ["Al", "1c", "2/3", "1/3", 0.6141]], "relaxed_in": "r²SCAN", "starting_structure": "a calculated one from the Alexandria database"}, "ground_state": {"method": "r²SCAN", "program": "dft", "energy_above_hull_meV_per_atom": null, "magnetic_order": "antiferromagnetic"}, "notes_on_the_results": {"notes": ["In this calculation it is a metal.", "All of one atom's couplings add up to: V +528, Cr +678 meV. In such a sum each counts as positive where it favours this order. The model fades them out between 12 and 24 Å, and each sum is of the faded ones, though the chief couplings are given whole. In the model, parallel spins lie 751 meV per spin above this order, with the structure held.", "In the model this order is stable against every small turn, so no spiral, canting or other order lies lower.", "The magnons are from linear spin-wave theory without anisotropy. The higher magnons would be broadened by the electrons' spin flips.", "The response is on a k-mesh of 1,152 points, with a smearing of 0.1 eV.", "A metal's distant couplings converge slowly. In our test on 142 metals of up to 16 atoms, by the force theorem, a k-mesh 1.5 times as fine, with the couplings faded out by 36 Å, changed the mean-field temperature by a median 1%. It changed those stiffnesses and magnon speeds that we would give as values by a median 3%, and one in ten by over 14%, and it reversed the order's stability against small turns in 9 of the metals.", "The remaining notes are on the crystal's structure and ground state.", "The energy above the hull isn't given, since it didn't pass our checks."]}, "run_times": {"this_property": ["r²SCAN single point (6 atoms, 240 k-points, spin-polarised, light settings): 10 s on 4 vCPUs (Intel Xeon).", "r²SCAN single point with exchange couplings (6 atoms, 1,152 k-points, spin-polarised): 10 min on 4 vCPUs (Intel Xeon).", "UppASD, classical Heisenberg Monte Carlo temperature scan with the model's ground state and spin waves (4 spins and 5,706 couplings per cell, supercells of some thousands of spins): 9.5 min on 4 vCPUs (AMD EPYC).", "Together these used 80 vCPU-minutes."]}}